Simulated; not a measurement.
{"series": "Core levels of the products of the adsorption of BCl3 on the bare nonpolar faces of hexagonal semiconductors", "what_changes": "the compound", "about": "These values are gathered from the members' own records, and the series may have further members that aren't given here. A pair of members is compared in the methods that have both. The methods disagree on it if two put it in opposite orders, each by more than any stated margin, and it's otherwise too close to tell if one is within that margin. Signs are counted likewise. A percentage is null where the mean size is within the margin. Agreement between methods doesn't show that they're right.", "quantities": [{"quantity": "B 1s binding energy from the clean face's vacuum level, in eV", "methods_and_checks": ["Plane-wave PAW DFT in VASP 6.6.1, as the difference of total energies with and without a core hole, corrected on a surface for the hole's periodic images. Each functional takes the same structure, which r²SCAN+rVV10 in our DFT code relaxed, mostly from a learned potential's proposal. Each element's binding energies are tied to one measured line, so the functionals' agreement on their size shows little, and it's their changes between members that test them. The runs have a frozen core, and on our test molecules r²SCAN's 2p shifts of Al, Si, P and S were on average 6 to 7% larger than all-electron PySCF's, by up to 0.6 eV, and some metals' were off by as large a share or more. A small shift whose initial- and final-state parts nearly cancel can be off by a larger one. A member with unlike atoms of an element gives the sort that its note names. Unless the quantity names an element, that atom can be of another element from one member to the next, as the one that binds comes first. Outside metals each face has its own zero, its vacuum level, so a change of binding energy between faces includes that of their potentials, and spectra wouldn't show it as it stands. Members can differ in their site and coverage, and their own records have the known errors."], "members": [{"member": "bare 4H-SiC(11-20)", "note": "1s of B in BCl2, bonded to 2 Cl, and to C of the surface; its own record has a doubt; its sort is unchecked against measurements. Its energy was slow to settle, probably as electrons drifted into a level that the hole pulls down, so every functional's value may include some or all of that transfer.", "HSE06": 197.23, "PBEsol": 196.96}, {"member": "bare AlN(10-10)", "note": "1s of B in BCl2, bonded to 2 Cl, and to N of the surface; its own record has a doubt; its sort is unchecked against measurements. Its energy was slow to settle, probably as electrons drifted into a level that the hole pulls down, so every functional's value may include some or all of that transfer. Its values, but for PBEsol's, are from a second start, which stops sooner, with less transfer of electrons, and where a transfer is real the first may be the better.", "HSE06": 198.09, "PBEsol": 197.99}, {"member": "bare GaN(10-10)", "note": "1s of B in BCl2, bonded to 2 Cl, and to N of the surface; its own record has a doubt; its sort is unchecked against measurements. Its energy was slow to settle, probably as electrons drifted into a level that the hole pulls down, so every functional's value may include some or all of that transfer.", "r²SCAN": 197.62, "HSE06": 197.68, "PBEsol": 197.62}, {"member": "bare wurtzite ZnO(10-10)", "note": "1s of B in BCl2, bonded to 2 Cl, and to O of the surface; its own record has a doubt; its sort is unchecked against measurements. Its energy was slow to settle, probably as electrons drifted into a level that the hole pulls down, so every functional's value may include some or all of that transfer.", "r²SCAN": 198.5, "HSE06": 198.62, "PBEsol": 198.39}]}, {"quantity": "shift from free BCl3's B bonded to 3 Cl, in eV", "methods_and_checks": ["Plane-wave PAW DFT in VASP 6.6.1, as the difference of total energies with and without a core hole, corrected on a surface for the hole's periodic images. Each functional takes the same structure, which r²SCAN+rVV10 in our DFT code relaxed, mostly from a learned potential's proposal. Each element's binding energies are tied to one measured line, so the functionals' agreement on their size shows little, and it's their changes between members that test them. The runs have a frozen core, and on our test molecules r²SCAN's 2p shifts of Al, Si, P and S were on average 6 to 7% larger than all-electron PySCF's, by up to 0.6 eV, and some metals' were off by as large a share or more. A small shift whose initial- and final-state parts nearly cancel can be off by a larger one. A member with unlike atoms of an element gives the sort that its note names. Unless the quantity names an element, that atom can be of another element from one member to the next, as the one that binds comes first. Outside metals each face has its own zero, its vacuum level, so a change of binding energy between faces includes that of their potentials, and spectra wouldn't show it as it stands. Members can differ in their site and coverage, and their own records have the known errors."], "members": [{"member": "bare 4H-SiC(11-20)", "note": "1s of B in BCl2, bonded to 2 Cl, and to C of the surface; counted from free BCl3's B bonded to 3 Cl; its own record has a doubt; its sort is unchecked against measurements. Its energy was slow to settle, probably as electrons drifted into a level that the hole pulls down, so every functional's value may include some or all of that transfer.", "HSE06": -2.75, "PBEsol": -3.02}, {"member": "bare AlN(10-10)", "note": "1s of B in BCl2, bonded to 2 Cl, and to N of the surface; counted from free BCl3's B bonded to 3 Cl; its own record has a doubt; its sort is unchecked against measurements. Its energy was slow to settle, probably as electrons drifted into a level that the hole pulls down, so every functional's value may include some or all of that transfer. Its values, but for PBEsol's, are from a second start, which stops sooner, with less transfer of electrons, and where a transfer is real the first may be the better.", "HSE06": -1.89, "PBEsol": -1.99}, {"member": "bare GaN(10-10)", "note": "1s of B in BCl2, bonded to 2 Cl, and to N of the surface; counted from free BCl3's B bonded to 3 Cl; its own record has a doubt; its sort is unchecked against measurements. Its energy was slow to settle, probably as electrons drifted into a level that the hole pulls down, so every functional's value may include some or all of that transfer.", "r²SCAN": -2.36, "HSE06": -2.3, "PBEsol": -2.36}, {"member": "bare wurtzite ZnO(10-10)", "note": "1s of B in BCl2, bonded to 2 Cl, and to O of the surface; counted from free BCl3's B bonded to 3 Cl; its own record has a doubt; its sort is unchecked against measurements. Its energy was slow to settle, probably as electrons drifted into a level that the hole pulls down, so every functional's value may include some or all of that transfer.", "r²SCAN": -1.48, "HSE06": -1.36, "PBEsol": -1.59}]}, {"quantity": "Cl 2p3/2 binding energy from the clean face's vacuum level, in eV", "methods_and_checks": ["Plane-wave PAW DFT in VASP 6.6.1, as the difference of total energies with and without a core hole, corrected on a surface for the hole's periodic images. Each functional takes the same structure, which r²SCAN+rVV10 in our DFT code relaxed, mostly from a learned potential's proposal. Each element's binding energies are tied to one measured line, so the functionals' agreement on their size shows little, and it's their changes between members that test them. The runs have a frozen core, and on our test molecules r²SCAN's 2p shifts of Al, Si, P and S were on average 6 to 7% larger than all-electron PySCF's, by up to 0.6 eV, and some metals' were off by as large a share or more. A small shift whose initial- and final-state parts nearly cancel can be off by a larger one. A member with unlike atoms of an element gives the sort that its note names. Unless the quantity names an element, that atom can be of another element from one member to the next, as the one that binds comes first. Outside metals each face has its own zero, its vacuum level, so a change of binding energy between faces includes that of their potentials, and spectra wouldn't show it as it stands. Members can differ in their site and coverage, and their own records have the known errors."], "members": [{"member": "bare 4H-SiC(11-20)", "note": "2p3/2 of Cl in BCl2, bonded to B, and to Si of the surface; its sort is unchecked against measurements", "r²SCAN": 206.29, "HSE06": 206.3, "PBEsol": 206.21}, {"member": "bare AlN(10-10)", "note": "2p3/2 of Cl, bonded to Al of the surface; its sort is unchecked against measurements", "r²SCAN": 202.96, "HSE06": 202.88, "PBEsol": 203.02}, {"member": "bare GaN(10-10)", "note": "2p3/2 of Cl, bonded to Ga of the surface; its sort is unchecked against measurements", "r²SCAN": 202.88, "HSE06": 202.8, "PBEsol": 202.95}, {"member": "bare wurtzite ZnO(10-10)", "note": "2p3/2 of Cl, bonded to 2 Zn of the surface; its sort is unchecked against measurements", "r²SCAN": 203.77, "HSE06": 203.74, "PBEsol": 203.8}], "agreement": {"margin": 0.1, "all methods": {"on_each_member's_sign": {"agree": 4, "disagree": 0}, "on_each_pair's_order": {"agree": 5, "disagree": 0, "too_close_to_tell": 1}}, "HSE06 against r²SCAN": {"on_each_member's_sign": {"agree": 4, "disagree": 0}, "on_each_pair's_order": {"agree": 5, "disagree": 0, "too_close_to_tell": 1}, "mean_difference": -0.045, "mean_absolute_difference_as_percent_of_the_mean_size": 0.0, "mean_absolute_difference_in_changes_between_members_as_percent_of_their_mean_size": 2.9}, "PBEsol against r²SCAN": {"on_each_member's_sign": {"agree": 4, "disagree": 0}, "on_each_pair's_order": {"agree": 5, "disagree": 0, "too_close_to_tell": 1}, "mean_difference": 0.02, "mean_absolute_difference_as_percent_of_the_mean_size": 0.0, "mean_absolute_difference_in_changes_between_members_as_percent_of_their_mean_size": 4.3}}}, {"quantity": "shift from free BCl3's Cl bonded to B, in eV", "methods_and_checks": ["Plane-wave PAW DFT in VASP 6.6.1, as the difference of total energies with and without a core hole, corrected on a surface for the hole's periodic images. Each functional takes the same structure, which r²SCAN+rVV10 in our DFT code relaxed, mostly from a learned potential's proposal. Each element's binding energies are tied to one measured line, so the functionals' agreement on their size shows little, and it's their changes between members that test them. The runs have a frozen core, and on our test molecules r²SCAN's 2p shifts of Al, Si, P and S were on average 6 to 7% larger than all-electron PySCF's, by up to 0.6 eV, and some metals' were off by as large a share or more. A small shift whose initial- and final-state parts nearly cancel can be off by a larger one. A member with unlike atoms of an element gives the sort that its note names. Unless the quantity names an element, that atom can be of another element from one member to the next, as the one that binds comes first. Outside metals each face has its own zero, its vacuum level, so a change of binding energy between faces includes that of their potentials, and spectra wouldn't show it as it stands. Members can differ in their site and coverage, and their own records have the known errors."], "members": [{"member": "bare 4H-SiC(11-20)", "note": "2p3/2 of Cl in BCl2, bonded to B, and to Si of the surface; counted from free BCl3's Cl bonded to B; its sort is unchecked against measurements", "r²SCAN": -0.58, "HSE06": -0.59, "PBEsol": -0.65}, {"member": "bare AlN(10-10)", "note": "2p3/2 of Cl, bonded to Al of the surface; counted from free BCl3's Cl bonded to B; its sort is unchecked against measurements", "r²SCAN": -3.92, "HSE06": -4.01, "PBEsol": -3.84}, {"member": "bare GaN(10-10)", "note": "2p3/2 of Cl, bonded to Ga of the surface; counted from free BCl3's Cl bonded to B; its sort is unchecked against measurements", "r²SCAN": -4.0, "HSE06": -4.09, "PBEsol": -3.92}, {"member": "bare wurtzite ZnO(10-10)", "note": "2p3/2 of Cl, bonded to 2 Zn of the surface; counted from free BCl3's Cl bonded to B; its sort is unchecked against measurements", "r²SCAN": -3.11, "HSE06": -3.15, "PBEsol": -3.07}], "agreement": {"margin": 0.1, "all methods": {"on_each_member's_sign": {"agree": 4, "disagree": 0}, "on_each_pair's_order": {"agree": 5, "disagree": 0, "too_close_to_tell": 1}}, "HSE06 against r²SCAN": {"on_each_member's_sign": {"agree": 4, "disagree": 0}, "on_each_pair's_order": {"agree": 5, "disagree": 0, "too_close_to_tell": 1}, "mean_difference": -0.0575, "mean_absolute_difference_as_percent_of_the_mean_size": 2.0, "mean_absolute_difference_in_changes_between_members_as_percent_of_their_mean_size": 2.6}, "PBEsol against r²SCAN": {"on_each_member's_sign": {"agree": 4, "disagree": 0}, "on_each_pair's_order": {"agree": 5, "disagree": 0, "too_close_to_tell": 1}, "mean_difference": 0.0325, "mean_absolute_difference_as_percent_of_the_mean_size": 2.3, "mean_absolute_difference_in_changes_between_members_as_percent_of_their_mean_size": 4.4}}}, {"quantity": "shift from the substrate's own line, of a surface atom that the species has changed, in eV", "methods_and_checks": ["Plane-wave PAW DFT in VASP 6.6.1, as the difference of total energies with and without a core hole, corrected on a surface for the hole's periodic images. Each functional takes the same structure, which r²SCAN+rVV10 in our DFT code relaxed, mostly from a learned potential's proposal. Each element's binding energies are tied to one measured line, so the functionals' agreement on their size shows little, and it's their changes between members that test them. The runs have a frozen core, and on our test molecules r²SCAN's 2p shifts of Al, Si, P and S were on average 6 to 7% larger than all-electron PySCF's, by up to 0.6 eV, and some metals' were off by as large a share or more. A small shift whose initial- and final-state parts nearly cancel can be off by a larger one. A member with unlike atoms of an element gives the sort that its note names. Unless the quantity names an element, that atom can be of another element from one member to the next, as the one that binds comes first. Outside metals each face has its own zero, its vacuum level, so a change of binding energy between faces includes that of their potentials, and spectra wouldn't show it as it stands. Members can differ in their site and coverage, and their own records have the known errors."], "members": [{"member": "bare 4H-SiC(11-20)", "note": "2p3/2 of surface Si bonded to 3 C, and to Cl of the species; its sort is unchecked against measurements", "r²SCAN": 0.3, "HSE06": 0.36, "PBEsol": 0.26}, {"member": "bare AlN(10-10)", "note": "2p3/2 of surface Al bonded to 3 N, and to Cl of the species; the mean of 1 at 0.17 and 1 at 1.79 in r²SCAN; its sort is unchecked against measurements", "r²SCAN": 0.98, "HSE06": 1.02, "PBEsol": 0.91}, {"member": "bare GaN(10-10)", "note": "2p3/2 of surface Ga bonded to 3 N, and to Cl of the species; its sort is unchecked against measurements", "r²SCAN": -0.01, "HSE06": 0.01, "PBEsol": -0.03}, {"member": "bare wurtzite ZnO(10-10)", "note": "2p3/2 of surface Zn bonded to 3 O, and to Cl of the species; the mean of 1 at 0.30 and 2 at 0.68 in r²SCAN; its sort is unchecked against measurements", "r²SCAN": 0.55, "HSE06": 0.57, "PBEsol": 0.53}], "agreement": {"margin": 0.1, "all methods": {"on_each_member's_sign": {"disagree": 0, "too_close_to_tell": 1}, "on_each_pair's_order": {"agree": 6, "disagree": 0}}, "HSE06 against r²SCAN": {"on_each_member's_sign": {"disagree": 0, "too_close_to_tell": 1}, "on_each_pair's_order": {"agree": 6, "disagree": 0}, "mean_difference": 0.035, "mean_absolute_difference_as_percent_of_the_mean_size": 7.6, "mean_absolute_difference_in_changes_between_members_as_percent_of_their_mean_size": 4.3}, "PBEsol against r²SCAN": {"on_each_member's_sign": {"disagree": 0, "too_close_to_tell": 1}, "on_each_pair's_order": {"agree": 6, "disagree": 0}, "mean_difference": -0.0375, "mean_absolute_difference_as_percent_of_the_mean_size": 8.2, "mean_absolute_difference_in_changes_between_members_as_percent_of_their_mean_size": 5.3}}}]}